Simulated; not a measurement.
{"formula": "YTaO4", "space_group": "P2/c", "property": "relaxed structure and ground state", "method": {"name": "vdW-DF-cx", "program": "VASP 6.6.1", "in_general": "The crystal is relaxed with density functional theory in VASP, a plane-wave PAW code, using vdW-DF-cx, a nonlocal van der Waals functional, with spin. DFT starts from a learned potential's guess (PET-MAD or PET-OMat) where that lies near the starting structure, and from the starting structure too where the guess goes far. A few collinear magnetic orders are tried wherever a moment survives, and the relaxation keeps the starting symmetry unless such an order lowers it. All this is at 0 K, for perfectly ordered crystals, without zero-point energy, spin–orbit coupling or a Hubbard U. VASP gives the energies, forces and stresses, and our own optimiser moves the atoms and the cell, with the stress corrected for the finite cutoff."}, "values": {"volume_Å3_per_atom": 12.16, "density_g_per_cm3": 7.6, "formation_energy_eV_per_atom": -3.403, "band_gap_eV": 4.03, "least_direct_gap_eV": 4.43, "magnetic_order": "none"}, "structure": {"cell": {"a": 5.111, "b": 5.429, "c": 5.295, "beta": 96.62}, "sites": [["Y", "2e", 0, 0.2361, 0.25], ["Ta", "2f", 0.5, 0.6959, 0.25], ["O", "4g", 0.2506, 0.0801, 0.5982], ["O", "4g", 0.2667, 0.4384, 0.9911]], "relaxed_in": "vdW-DF-cx", "starting_structure": "a measured one from the Crystallography Open Database", "before_relaxation": {"space_group": "P2/c", "cell": {"a": 5.111, "b": 5.451, "c": 5.298, "beta": 96.45}, "sites": [["Y", "2e", 0, 0.2342, 0.25], ["Ta", "2f", 0.5, 0.6944, 0.25], ["O", "4g", 0.252, 0.084, 0.602], ["O", "4g", 0.268, 0.434, 0.989]]}}, "measured": ["Measured at an unlisted temperature: a = 5.111 Å, b = 5.451 Å, c = 5.298 Å and β = 96.45° (Brixner and Chen, Journal of the Electrochemical Society 130, 2435, 1983; COD 1535553). The relaxed volume is 0.5% smaller. In the measured cell, the relaxed fractional coordinates put every atom within 0.03 Å of its measured place."], "notes_on_the_results": {"notes": ["Relaxed YTaO₄: space group P2/c, 12 atoms in the primitive cell, 12.16 Å³ per atom, 7.60 g/cm³", "Neighbours: Y has 8 O at 2.28 to 2.49 Å. Ta has 6 O (2 at 1.87, 2 at 1.98 and 2 at 2.21 Å). O1 has 1 Ta at 1.87 Å and 2 Y at 2.28 and 2.34 Å. O2 has 2 Ta at 1.98 and 2.21 Å and 2 Y at 2.32 and 2.49 Å. The shortest Ta–Ta distance is 3.40 Å, Y–Ta 3.48 Å and Y–Y 3.69 Å.", "Formation energy: −3.403 eV per atom, from hcp Y (space group P6_3/mmc), bcc Ta (space group Im-3m) and O₂ molecules.", "Magnetism: no moments survive from a start with parallel spins.", "Band gap (vdW-DF-cx): 4.03 eV, indirect, from Γ to a point near k = (0.34, 0.5, 0.35). The least direct gap is 4.43 eV, at a point near k = (0.26, 0.28, 0.28). Here k is in the reciprocal axes of the conventional cell."]}, "run_times": {"this_calculation": ["VASP, vdW-DF-cx single point, 2 runs (12 atoms): 2.0 min (150 k-points) and 11 min (36 k-points, spin-polarised, light settings) on 16 vCPUs (AMD EPYC).", "The learned potential PET-OMat, finite-difference Hessian to precondition DFT's relaxation (12 atoms): 15 s on 4 vCPUs (AMD EPYC).", "VASP, vdW-DF-cx relaxation (12 atoms, 36 k-points, 3 steps): 2.5 min on 16 vCPUs (AMD EPYC).", "VASP, vdW-DF-cx single point with band energies (12 atoms, 72 k-points, bands at 247 k-points): 4.0 min on 16 vCPUs (AMD EPYC).", "Together these used 5.3 vCPU-hours."]}}